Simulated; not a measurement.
{"formula": "Rb3KNa2Br6", "space_group": "C2/m", "property": "effective masses", "method": {"name": "r²SCAN+rVV10 without spin–orbit coupling or phonons, as the bare bands' conductivity masses, averaged over each edge's carriers at 300 K", "program": "The DFT code and BoltzTraP2 26.3.1", "known_error": "We have no test on bands as narrow as its holes', whose masses depend strongly on the functional, and whose real carriers often hop as small polarons, while in our tests the electrons' masses of 12 semiconductors were 8% off HSE06's."}, "notes": ["A carrier's mass is the harmonic mean over directions.", "The distance to the next band is the least at one k-point, among the states within 0.1 eV of the edge.", "The remaining notes are on the crystal's structure and ground state.", "The gap of a halide in r²SCAN+rVV10 is typically 25 to 35% too narrow, by our tests."], "structure": {"cell": {"a": 20.044, "b": 4.558, "c": 9.247, "beta": 104.35}, "sites": [["Rb", "2a", 0, 0, 0], ["Rb", "4i", 0.3362, 0, 0.6681], ["K", "2c", 0, 0, 0.5], ["Na", "4i", 0.3297, 0, 0.1608], ["Br", "4i", 0.1658, 0, 0.6098], ["Br", "4i", 0.1747, 0, 0.0638], ["Br", "4i", 0.4876, 0, 0.2517]], "relaxed_in": "r²SCAN+rVV10", "starting_structure": "a calculated one from the Alexandria database"}, "values": {"electron_mass_mₑ": 0.37, "electron_density_of_states_mass_mₑ": 0.37, "effective_density_of_conduction_states_at_300_K_per_cm3": 5.6e+18, "conduction_bottom_at": "Γ", "distance_to_the_next_conduction_band_eV": 1.31, "hole_mass_mₑ": 3.9, "hole_masses_by_direction_mₑ": {"at 4° from c": 3.3, "along b": 4.0, "at 4° from the normal to the bc plane": 4.6}, "hole_density_of_states_mass_mₑ": 4.7, "effective_density_of_valence_states_at_300_K_per_cm3": 2.5e+20, "valence_top_at": "Γ", "distance_to_the_next_valence_band_eV": 0.0}, "ground_state": {"method": "r²SCAN+rVV10", "program": "dft", "energy_above_hull_meV_per_atom": 28, "magnetic_order": "none"}, "run_times": {"this_property": ["r²SCAN+rVV10 single point with band energies, 5 runs (12 atoms, 24 k-points): from 9 s (bands at 40 k-points) to 30 s (bands at 320 k-points) on 16 vCPUs (Intel Xeon), summing to 87 s.", "r²SCAN+rVV10 single point with band energies (12 atoms, 24 k-points, bands at 22 k-points): 12 s on 4 vCPUs (Intel Xeon).", "BoltzTraP2, band interpolation and Boltzmann transport (12 atoms, 13 bands, 375 irreducible k-points): 23 s on 4 vCPUs (AMD EPYC).", "Together these used 26 vCPU-minutes."]}}